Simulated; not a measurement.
{"formula": "Ta3Ru2", "space_group": "P4/mmm", "property": "plasma frequency and Fermi velocity", "method": {"name": "r²SCAN", "program": "The DFT code and BoltzTraP2 26.3.1", "known_error": "In our tests on 28 metals, its plasma frequencies missed the measured ones by 13% in the median and were mostly too high, most of all in the magnets Fe and FeSn, at 1.7 and 2.6 times the measured."}, "notes": ["BoltzTraP2 interpolated the bands from 5766 irreducible k-points. The sums over the Fermi surface are at 300 K, without spin–orbit coupling. The plasma frequency is Drude's, unscreened. All electrons are taken to have one mean free path λ, which isn't calculated. Correlations that make electrons heavier are left out.", "These are the figures of the magnetic order that is given, and can change much with that order.", "The remaining notes are on the crystal's structure and ground state.", "The magnetic orders were compared without spin–orbit coupling, which is strong on Ru, and can change which is lowest."], "caution": "The crystal's structure or ground state is in some doubt; see the notes after the results.", "values": {"plasma_frequency_eV": 4.12, "rms_fermi_velocity_1e5_m_per_s": 3.65, "resistivity_times_mean_free_path_1e-16_ohm_m2": 11.9, "lowest_plasma_frequency_eV": 2.7, "highest_plasma_frequency_eV": 4.68, "resistivity_times_mean_free_path_along_best_axis_1e-16_ohm_m2": 9.26, "resistivity_times_mean_free_path_along_worst_axis_1e-16_ohm_m2": 27.4, "spin_polarisation_of_current_percent": 16}, "structure": {"cell": {"a": 3.198, "c": 15.823}, "sites": [["Ta", "1a", 0, 0, 0], ["Ta", "1d", 0.5, 0.5, 0.5], ["Ta", "2g", 0, 0, 0.1955], ["Ta", "2g", 0, 0, 0.3957], ["Ru", "2h", 0.5, 0.5, 0.0981], ["Ru", "2h", 0.5, 0.5, 0.2916]], "relaxed_in": "r²SCAN", "starting_structure": "a calculated one from the Materials Project"}, "ground_state": {"method": "r²SCAN", "program": "dft", "energy_above_hull_meV_per_atom": 62, "magnetic_order": "ferromagnetic", "kind_of_order_is_decided_in_this_method": false}, "notes_on_the_results": {"notes": ["The plasma frequency is 4.68 eV in the ab plane and 2.70 along c, with a root mean square of 4.12.", "The resistivity times λ is 9.26 × 10⁻¹⁶ Ω m² in the ab plane and 27.4 along c, with a harmonic mean of 11.9.", "The mean plasma frequency is 3.14 eV for the majority spin and 2.67 eV for the minority spin, which add in squares. In these sums the two spins have 0.58 and 0.21 states per eV and atom, with root-mean-square velocities of 3.24 and 4.59 × 10⁵ m/s. With one relaxation time, the current's spin polarisation is 16%, in favour of the majority spin.", "The remaining notes are on the crystal's structure and ground state.", "Learned potentials relaxed some other structures of this formula and put them higher, and DFT didn't calculate them, so one may still be lower.", "The magnetic order is undecided, since the lowest states are too close to rank with confidence. DFT often gives a metal weak moments that the real one lacks, so this one's may not be real."]}, "run_times": {"this_property": ["r²SCAN single point with band energies, 25 runs (10 atoms, 512 k-points, spin-polarised): from 17 s (bands at 63 k-points) to 37 s (bands at 320 k-points) on 16 vCPUs (AMD EPYC), summing to 12 min.", "BoltzTraP2, band interpolation and Boltzmann transport, 5 runs (10 atoms): from 5 s (22 bands, 144 irreducible k-points) to 42 s (23 bands, 2,079 irreducible k-points) on 4 vCPUs (AMD EPYC), summing to 73 s.", "BoltzTraP2, band interpolation and Boltzmann transport (10 atoms, 23 bands, 5,766 irreducible k-points): 3.1 min on 32 vCPUs (AMD EPYC).", "Together these used 5.0 vCPU-hours."]}}